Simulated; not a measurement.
{"formula": "BiCu3S3", "space_group": "P2_12_12_1", "property": "infrared spectrum", "method": {"name": "r²SCAN, from the harmonic vibrations at Γ and the Born charges", "program": "dft", "known_error": "In our tests of r²SCAN on 200 measured infrared and Raman lines of 41 crystals, half of the frequencies were within 1.6% and nine in ten within 7%, soft ones worst, but no intensity was compared with a measurement."}, "notes": ["By symmetry, the optical modes are 21A, seen in Raman spectra alone; and 20B1 + 20B2 + 20B3, seen in both Raman and infrared spectra.", "Only a few kinds of bond are examined in naming a mode's motion, so it may also stretch others.", "The lines are at their harmonic, transverse frequencies. Stability away from Γ wasn't calculated. Intensities are areas, averaged over directions and for a mole of the formula as it's written. A relative one has the largest as 100, and is null where symmetry forbids the line. Brackets give the direction of the field that is absorbed. Only the main shares of the kinetic energy are given.", "The values leave out spin–orbit coupling.", "The remaining notes are on the crystal's structure and ground state.", "r²SCAN puts Cu's and Ag's filled d levels too high, so such a compound's gap is typically 0.6 to 1.1 eV too narrow, and can close.", "With spin–orbit coupling a gap in r²SCAN is usually too narrow, so it needn't be nearer the real one than the gap without."], "caution": "Some of these results are doubtful; see the notes after them.", "values": {"infrared_active_lines": 60, "strongest_line_cm-1": 280, "its_intensity_km_per_mol": 144, "total_intensity_km_per_mol": 1120, "highest_polar_longitudinal_frequency_cm-1": 346, "lines": [{"frequency_cm-1": 31, "symmetry": "A", "relative_intensity": null, "raman_active": true, "kinetic_energy": "Bi 59%, Cu 26%"}, {"frequency_cm-1": 37, "symmetry": "B1 (∥ c)", "relative_intensity": 3, "raman_active": true, "kinetic_energy": "Cu 74%, S 17%"}, {"frequency_cm-1": 38, "symmetry": "B2 (∥ b)", "relative_intensity": 0, "raman_active": true, "kinetic_energy": "Cu 67%, S 17%, Bi 15%"}, {"frequency_cm-1": 40, "symmetry": "A", "relative_intensity": null, "raman_active": true, "kinetic_energy": "Cu 71%, Bi 19%"}, {"frequency_cm-1": 41, "symmetry": "B3 (∥ a)", "relative_intensity": 0, "raman_active": true, "kinetic_energy": "Cu 88%"}, {"frequency_cm-1": 44, "symmetry": "A", "relative_intensity": null, "raman_active": true, "kinetic_energy": "Bi 74%"}, {"frequency_cm-1": 49, "symmetry": "B1 (∥ c)", "relative_intensity": 0, "raman_active": true, "kinetic_energy": "Bi 79%"}, {"frequency_cm-1": 49, "symmetry": "B2 (∥ b)", "relative_intensity": 0, "raman_active": true, "kinetic_energy": "Bi 68%, Cu 24%"}, {"frequency_cm-1": 50, "symmetry": "A", "relative_intensity": null, "raman_active": true, "kinetic_energy": "Bi 51%, Cu 38%"}, {"frequency_cm-1": 52, "symmetry": "B2 (∥ b)", "relative_intensity": 0, "raman_active": true, "kinetic_energy": "Bi 71%, Cu 18%"}, {"frequency_cm-1": 55, "symmetry": "B3 (∥ a)", "relative_intensity": 0, "raman_active": true, "kinetic_energy": "Bi 48%, Cu 41%"}, {"frequency_cm-1": 58, "symmetry": "B3 (∥ a)", "relative_intensity": 0, "raman_active": true, "kinetic_energy": "Cu 56%, Bi 33%"}, {"frequency_cm-1": 59, "symmetry": "B1 (∥ c)", "relative_intensity": 0, "raman_active": true, "kinetic_energy": "Cu 69%, Bi 20%"}, {"frequency_cm-1": 61, "symmetry": "B3 (∥ a)", "relative_intensity": 1, "raman_active": true, "kinetic_energy": "Cu 78%"}, {"frequency_cm-1": 61, "symmetry": "B2 (∥ b)", "relative_intensity": 0, "raman_active": true, "kinetic_energy": "Cu 78%, S 18%"}, {"frequency_cm-1": 61, "symmetry": "A", "relative_intensity": null, "raman_active": true, "kinetic_energy": "Cu 73%, S 23%"}, {"frequency_cm-1": 62, "symmetry": "B1 (∥ c)", "relative_intensity": 0, "raman_active": true, "kinetic_energy": "Cu 56%, Bi 31%"}, {"frequency_cm-1": 63, "symmetry": "A", "relative_intensity": null, "raman_active": true, "kinetic_energy": "Cu 70%, Bi 18%"}, {"frequency_cm-1": 66, "symmetry": "A", "relative_intensity": null, "raman_active": true, "kinetic_energy": "Cu 81%"}, {"frequency_cm-1": 67, "symmetry": "B3 (∥ a)", "relative_intensity": 1, "raman_active": true, "kinetic_energy": "Bi 56%, Cu 34%"}, {"frequency_cm-1": 68, "symmetry": "B2 (∥ b)", "relative_intensity": 0, "raman_active": true, "kinetic_energy": "Cu 74%"}, {"frequency_cm-1": 70, "symmetry": "B2 (∥ b)", "relative_intensity": 7, "raman_active": true, "kinetic_energy": "Cu 54%, Bi 38%"}, {"frequency_cm-1": 71, "symmetry": "B3 (∥ a)", "relative_intensity": 0, "raman_active": true, "kinetic_energy": "Cu 48%, Bi 40%"}, {"frequency_cm-1": 72, "symmetry": "B1 (∥ c)", "relative_intensity": 4, "raman_active": true, "kinetic_energy": "Cu 55%, Bi 29%, S 16%"}, {"frequency_cm-1": 74, "symmetry": "A", "relative_intensity": null, "raman_active": true, "kinetic_energy": "Cu 79%"}, {"frequency_cm-1": 77, "symmetry": "B3 (∥ a)", "relative_intensity": 3, "raman_active": true, "kinetic_energy": "Cu 70%, S 27%"}, {"frequency_cm-1": 84, "symmetry": "B1 (∥ c)", "relative_intensity": 0, "raman_active": true, "kinetic_energy": "Cu 66%, Bi 17%, S 17%"}, {"frequency_cm-1": 85, "symmetry": "B1 (∥ c)", "relative_intensity": 0, "raman_active": true, "kinetic_energy": "Cu 72%, Bi 25%"}, {"frequency_cm-1": 88, "symmetry": "B3 (∥ a)", "relative_intensity": 1, "raman_active": true, "kinetic_energy": "Cu 71%, S 18%"}, {"frequency_cm-1": 92, "symmetry": "A", "relative_intensity": null, "raman_active": true, "kinetic_energy": "Cu 81%"}, {"frequency_cm-1": 93, "symmetry": "B2 (∥ b)", "relative_intensity": 7, "raman_active": true, "kinetic_energy": "Cu 82%"}, {"frequency_cm-1": 100, "symmetry": "B3 (∥ a)", "relative_intensity": 2, "raman_active": true, "kinetic_energy": "Cu 94%"}, {"frequency_cm-1": 102, "symmetry": "B2 (∥ b)", "relative_intensity": 2, "raman_active": true, "kinetic_energy": "Cu 86%"}, {"frequency_cm-1": 102, "symmetry": "A", "relative_intensity": null, "raman_active": true, "kinetic_energy": "Cu 83%"}, {"frequency_cm-1": 106, "symmetry": "B1 (∥ c)", "relative_intensity": 1, "raman_active": true, "kinetic_energy": "Cu 86%"}, {"frequency_cm-1": 118, "symmetry": "B1 (∥ c)", "relative_intensity": 0, "raman_active": true, "kinetic_energy": "Cu 78%"}, {"frequency_cm-1": 123, "symmetry": "A", "relative_intensity": null, "raman_active": true, "kinetic_energy": "Cu 64%, S 24%"}, {"frequency_cm-1": 125, "symmetry": "B3 (∥ a)", "relative_intensity": 3, "raman_active": true, "kinetic_energy": "Cu 67%, S 18%, Bi 16%"}, {"frequency_cm-1": 130, "symmetry": "B2 (∥ b)", "relative_intensity": 2, "raman_active": true, "kinetic_energy": "Cu 90%"}, {"frequency_cm-1": 135, "symmetry": "B1 (∥ c)", "relative_intensity": 9, "raman_active": true, "kinetic_energy": "Cu 87%"}, {"frequency_cm-1": 140, "symmetry": "B2 (∥ b)", "relative_intensity": 6, "raman_active": true, "kinetic_energy": "Cu 86%"}, {"frequency_cm-1": 142, "symmetry": "B2 (∥ b)", "relative_intensity": 0, "raman_active": true, "kinetic_energy": "Cu 82%"}, {"frequency_cm-1": 151, "symmetry": "A", "relative_intensity": null, "raman_active": true, "kinetic_energy": "Cu 82%"}, {"frequency_cm-1": 153, "symmetry": "B1 (∥ c)", "relative_intensity": 1, "raman_active": true, "kinetic_energy": "Cu 84%"}, {"frequency_cm-1": 156, "symmetry": "B3 (∥ a)", "relative_intensity": 2, "raman_active": true, "kinetic_energy": "Cu 83%"}, {"frequency_cm-1": 221, "symmetry": "B1 (∥ c)", "relative_intensity": 63, "raman_active": true, "kinetic_energy": "S 78%, Cu 19%", "motion": "stretches Cu–S"}, {"frequency_cm-1": 225, "symmetry": "B3 (∥ a)", "relative_intensity": 52, "raman_active": true, "kinetic_energy": "S 78%, Cu 21%", "motion": "stretches Cu–S"}, {"frequency_cm-1": 226, "symmetry": "B2 (∥ b)", "relative_intensity": 82, "raman_active": true, "kinetic_energy": "S 71%, Cu 27%", "motion": "stretches Cu–S"}, {"frequency_cm-1": 230, "symmetry": "A", "relative_intensity": null, "raman_active": true, "kinetic_energy": "S 74%, Cu 20%", "motion": "stretches Cu–S"}, {"frequency_cm-1": 233, "symmetry": "B2 (∥ b)", "relative_intensity": 5, "raman_active": true, "kinetic_energy": "S 78%, Cu 22%", "motion": "stretches Cu–S"}, {"frequency_cm-1": 236, "symmetry": "B1 (∥ c)", "relative_intensity": 3, "raman_active": true, "kinetic_energy": "S 69%, Cu 30%", "motion": "stretches Cu–S"}, {"frequency_cm-1": 236, "symmetry": "A", "relative_intensity": null, "raman_active": true, "kinetic_energy": "S 67%, Cu 33%", "motion": "stretches Cu–S"}, {"frequency_cm-1": 239, "symmetry": "B3 (∥ a)", "relative_intensity": 41, "raman_active": true, "kinetic_energy": "S 71%, Cu 26%", "motion": "stretches Cu–S"}, {"frequency_cm-1": 244, "symmetry": "B2 (∥ b)", "relative_intensity": 36, "raman_active": true, "kinetic_energy": "S 78%, Cu 19%", "motion": "stretches Cu–S"}, {"frequency_cm-1": 245, "symmetry": "A", "relative_intensity": null, "raman_active": true, "kinetic_energy": "S 85%", "motion": "stretches Cu–S"}, {"frequency_cm-1": 251, "symmetry": "B1 (∥ c)", "relative_intensity": 65, "raman_active": true, "kinetic_energy": "S 81%, Cu 15%", "motion": "stretches Cu–S"}, {"frequency_cm-1": 252, "symmetry": "B3 (∥ a)", "relative_intensity": 1, "raman_active": true, "kinetic_energy": "S 79%, Cu 20%", "motion": "stretches Cu–S"}, {"frequency_cm-1": 264, "symmetry": "A", "relative_intensity": null, "raman_active": true, "kinetic_energy": "S 82%, Cu 16%", "motion": "stretches Cu–S"}, {"frequency_cm-1": 265, "symmetry": "B3 (∥ a)", "relative_intensity": 4, "raman_active": true, "kinetic_energy": "S 84%", "motion": "stretches Cu–S"}, {"frequency_cm-1": 266, "symmetry": "B1 (∥ c)", "relative_intensity": 97, "raman_active": true, "kinetic_energy": "S 81%", "motion": "stretches Cu–S"}, {"frequency_cm-1": 269, "symmetry": "A", "relative_intensity": null, "raman_active": true, "kinetic_energy": "S 87%"}, {"frequency_cm-1": 276, "symmetry": "B1 (∥ c)", "relative_intensity": 75, "raman_active": true, "kinetic_energy": "S 86%", "motion": "stretches Cu–S"}, {"frequency_cm-1": 279, "symmetry": "B2 (∥ b)", "relative_intensity": 30, "raman_active": true, "kinetic_energy": "S 91%"}, {"frequency_cm-1": 280, "symmetry": "B3 (∥ a)", "relative_intensity": 100, "raman_active": true, "kinetic_energy": "S 90%", "motion": "stretches Cu–S"}, {"frequency_cm-1": 285, "symmetry": "B2 (∥ b)", "relative_intensity": 14, "raman_active": true, "kinetic_energy": "S 88%"}, {"frequency_cm-1": 294, "symmetry": "B3 (∥ a)", "relative_intensity": 10, "raman_active": true, "kinetic_energy": "S 86%", "motion": "stretches Cu–S"}, {"frequency_cm-1": 297, "symmetry": "A", "relative_intensity": null, "raman_active": true, "kinetic_energy": "S 82%, Cu 16%", "motion": "stretches Cu–S"}, {"frequency_cm-1": 302, "symmetry": "A", "relative_intensity": null, "raman_active": true, "kinetic_energy": "S 90%", "motion": "stretches Cu–S"}, {"frequency_cm-1": 303, "symmetry": "B3 (∥ a)", "relative_intensity": 0, "raman_active": true, "kinetic_energy": "S 83%", "motion": "stretches Cu–S"}, {"frequency_cm-1": 304, "symmetry": "B2 (∥ b)", "relative_intensity": 14, "raman_active": true, "kinetic_energy": "S 87%", "motion": "stretches Cu–S"}, {"frequency_cm-1": 306, "symmetry": "A", "relative_intensity": null, "raman_active": true, "kinetic_energy": "S 89%", "motion": "stretches Cu–S"}, {"frequency_cm-1": 308, "symmetry": "B1 (∥ c)", "relative_intensity": 0, "raman_active": true, "kinetic_energy": "S 90%", "motion": "stretches Cu–S"}, {"frequency_cm-1": 310, "symmetry": "B3 (∥ a)", "relative_intensity": 0, "raman_active": true, "kinetic_energy": "S 86%", "motion": "stretches Cu–S"}, {"frequency_cm-1": 310, "symmetry": "B2 (∥ b)", "relative_intensity": 2, "raman_active": true, "kinetic_energy": "S 91%", "motion": "stretches Cu–S"}, {"frequency_cm-1": 316, "symmetry": "B1 (∥ c)", "relative_intensity": 3, "raman_active": true, "kinetic_energy": "S 93%", "motion": "stretches Cu–S"}, {"frequency_cm-1": 330, "symmetry": "B2 (∥ b)", "relative_intensity": 11, "raman_active": true, "kinetic_energy": "S 91%", "motion": "stretches Cu–S"}, {"frequency_cm-1": 336, "symmetry": "B1 (∥ c)", "relative_intensity": 5, "raman_active": true, "kinetic_energy": "S 92%", "motion": "stretches Cu–S"}, {"frequency_cm-1": 343, "symmetry": "B3 (∥ a)", "relative_intensity": 2, "raman_active": true, "kinetic_energy": "S 87%", "motion": "stretches Cu–S"}, {"frequency_cm-1": 344, "symmetry": "A", "relative_intensity": null, "raman_active": true, "kinetic_energy": "S 84%, Cu 16%", "motion": "stretches Cu–S"}, {"frequency_cm-1": 345, "symmetry": "B1 (∥ c)", "relative_intensity": 1, "raman_active": true, "kinetic_energy": "S 86%", "motion": "stretches Cu–S"}, {"frequency_cm-1": 346, "symmetry": "B2 (∥ b)", "relative_intensity": 0, "raman_active": true, "kinetic_energy": "S 86%", "motion": "stretches Cu–S"}]}, "structure": {"cell": {"a": 6.659, "b": 7.73, "c": 10.46}, "sites": [["Bi", "4a", 0.1232, 0.1961, 0.263], ["Cu", "4a", 0.0256, 0.5599, 0.5417], ["Cu", "4a", 0.0645, 0.1734, 0.5962], ["Cu", "4a", 0.1282, 0.3637, 0.9145], ["S", "4a", 0.0932, 0.8088, 0.4271], ["S", "4a", 0.1019, 0.8271, 0.0585], ["S", "4a", 0.118, 0.5514, 0.7491]], "relaxed_in": "r²SCAN", "starting_structure": "a measured one from the Crystallography Open Database"}, "ground_state": {"method": "r²SCAN", "program": "dft", "energy_above_hull_meV_per_atom": 12, "magnetic_order": "none"}, "notes_on_the_results": {"notes": ["The second strongest line, at 266 cm⁻¹, is 97% as strong as the strongest, so a small error could make them change places.", "The Born charges, as means over directions and each element's atoms, are 3.27 for Bi, 0.60 for Cu and −1.69 for S. A line's dipole needn't follow from the mean Born charges, since their principal values run from 0.31 to 0.86 for Cu and from −2.72 to −0.84 for S.", "The remaining notes are on the crystal's structure and ground state.", "The ground state's band edges weren't searched for again with spin–orbit coupling, so its gap with that may be too wide."]}, "run_times": {"this_property": ["r²SCAN DFPT Γ-point phonons, permittivity and Born charges with their ground state (28 atoms, 54 k-points, further k-points of its own for the field's response): 6.0 min on 16 vCPUs (AMD EPYC)."]}}